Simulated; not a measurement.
{"formula": "Li3NpS3", "space_group": "R-3", "property": "band gap", "method": {"name": "HSE06, without phonons or spin–orbit coupling", "program": "dft", "known_error": "We have no test on such magnets, and in our tests on four magnetic dioxides of actinides HSE06 missed the measured gap by 0.3 eV on average."}, "notes": ["Whether the gap is direct is judged in the zone of the magnetic cell, which is twice as large as the crystal's primitive cell and folds its bands.", "Spin–orbit coupling, which is left out, splits a partly filled f shell, and may change this gap markedly.", "The remaining notes are on the crystal's structure and ground state.", "A partly filled 5f shell has several states in r²SCAN, and a calculation can end in one that is up to 0.1 eV per atom above the lowest, with another gap and another ranking of the magnetic orders.", "The ground state's moments on neptunium are the spins alone, without the orbital moments that spin–orbit coupling brings. The real moments on neptunium, and their order, may be quite different, or they may vanish.", "r²SCAN puts the filled 5f levels of neptunium too high and the empty ones too low, so the real gap may be much wider than r²SCAN's.", "r²SCAN can choose the wrong magnetic order, or give one to a crystal that really has none."], "structure": {"cell": {"a": 7.074, "c": 19.735}, "sites": [["Li", "18f", 0.01, 0.3066, 0.1228], ["Np", "6c", 0, 0, 0.3335], ["S", "18f", 0.0039, 0.363, 0.9145]], "relaxed_in": "r²SCAN", "starting_structure": "a calculated one from the Alexandria database"}, "values": {"band_gap_eV": 2.54, "gap_type": "indirect", "least_direct_gap_eV": 2.62, "band_gap_with_spin_orbit_eV": null}, "ground_state": {"method": "r²SCAN", "program": "dft", "energy_above_hull_meV_per_atom": 34, "band_gap_eV": 1.44, "band_gap_with_spin_orbit_eV": 1.23, "magnetic_order": "antiferromagnetic"}, "notes_on_the_results": {"notes": ["HSE06 with spin–orbit coupling isn't set up here for magnets. The change that the coupling makes in r²SCAN would leave a gap of 2.33 eV, but what it does to this partly filled shell there needn't hold in HSE06."]}, "run_times": {"this_property": ["HSE06 single point with band energies, 2 runs (28 atoms, 18 k-points, bands at 7 k-points, spin-polarised): 15 min each on 32 vCPUs (AMD EPYC).", "PBEsol+U single point, with its SCF unconverged (28 atoms, 4 k-points, spin-polarised): 5.3 min on 4 vCPUs (Intel Xeon).", "PBEsol+U single point, 2 runs (28 atoms, 4 k-points, spin-polarised): 18 s to 5.8 min each on 4 vCPUs (Intel Xeon).", "PBEsol+U search for the lowest filling of the orbitals (28 atoms, 4 k-points, spin-polarised, light settings): 3.6 min on 4 vCPUs (Intel Xeon).", "Together these used 17 vCPU-hours."]}}